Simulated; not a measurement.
{"formula": "Tl4CeS4", "space_group": "C2/m", "property": "relaxed structure and formation energy", "method": {"name": "r²SCAN+rVV10", "program": "our DFT code", "known_error": "On layered crystals in our tests, it missed measured formation enthalpies by 0.08 eV per atom and volumes by 1.9% on average. Its competing phases and elements may have used any of our builds. Put on one zero, their energies agreed within 0.13 meV per atom in nine of ten, but about one magnetic run in fifty ended in another state."}, "notes": ["A learned potential took the relaxation's first steps, and DFT finished it. No distortion of lower symmetry was looked for, except any that an order of spins or orbitals brings, so the crystal may be unstable against one.", "The values with spin–orbit coupling rest on a further run, with no atom moved. All the others leave it out. In our tests on six compounds, our DFT code and VASP differed by 0.01 eV per atom on average in the coupling's effect on the formation energy.", "The hull is built from a list of measured and predicted phases of these elements, in the same method. Most of those were relaxed by a learned potential and then loosely by DFT, which in a few left the potential's cell as it was.", "Without spin–orbit coupling, which lowers free atoms of Tl, Pb, Bi and Po, the cohesive energy is too high.", "A label such as Tl1 counts that element's sites, in the structure's order.", "The formation energy is relative to hcp Tl, fcc Ce and orthorhombic S₈.", "Our list of phases has no other structure of this formula, so none was compared.", "r²SCAN leaves the 4f electron of trivalent Ce at the Fermi level, which can make an insulator a metal. A partly filled 4f shell has several states in r²SCAN, and a calculation can end in one that is up to 0.1 eV per atom above the lowest.", "Without spin–orbit coupling, a narrow gap in r²SCAN+rVV10 of a compound of Sb, Te, Hg or Tl can be too wide as well as too narrow.", "With spin–orbit coupling a gap in r²SCAN+rVV10 is usually too narrow, so it needn't be nearer the real one than the gap without."], "caution": "Some of these results are doubtful; see the notes after them.", "structure": {"cell": {"a": 13.709, "b": 4.127, "c": 10.337, "beta": 121.16}, "sites": [["Tl", "4i", 0.1892, 0, 0.763], ["Tl", "4i", 0.4165, 0, 0.5996], ["Ce", "2a", 0, 0, 0], ["S", "4i", 0.1712, 0, 0.2917], ["S", "4i", 0.3948, 0, 0.058]], "relaxed_in": "r²SCAN+rVV10", "before_relaxation": {"source": "a calculated one from the Alexandria database", "space_group": "C2/m", "cell": {"a": 14.302, "b": 4.191, "c": 10.583, "beta": 120.93}, "sites": [["Tl", "4i", 0.2009, 0, 0.777], ["Tl", "4i", 0.4137, 0, 0.6072], ["Ce", "2a", 0, 0, 0], ["S", "4i", 0.169, 0, 0.2829], ["S", "4i", 0.4037, 0, 0.0637]]}}, "values": {"formation_energy_eV_per_atom": -1.008, "energy_above_hull_meV_per_atom": 0, "cohesive_energy_eV_per_atom": 3.9, "band_gap_eV": 0.79, "gap_is_direct": true, "least_direct_gap_eV": 0.79, "density_g_per_cm3": 7.21, "volume_Å3_per_atom": 27.8, "magnetic_order": "none", "formation_energy_with_spin_orbit_eV_per_atom": -0.953, "band_gap_with_spin_orbit_eV": 0.65, "least_direct_gap_with_spin_orbit_eV": 0.7, "dimensions_of_bonding": 2, "is_polar": false, "nearest_neighbours_Å": {"Ce–S": 2.7, "Tl–S": 2.89}, "neighbours": {"Tl1": "5 S (1 at 2.89, 2 at 3.06 and 2 at 3.35 Å)", "Tl2": "4 S (2 at 2.89, 1 at 3.12 and 1 at 3.22 Å) [TlS₄, all to one side, with angles of 80, 87, 91 and 162°]", "Ce": "6 S (2 at 2.70 and 4 at 2.76 Å) [CeS₆ octahedron, angles 83 to 97°]", "S1": "1 Ce at 2.70 Å and 5 Tl (2 at 2.89, 2 at 3.06 and 1 at 3.22 Å)", "S2": "2 Ce at 2.76 Å and 4 Tl (1 at 2.89, 1 at 3.12 and 2 at 3.35 Å)"}, "shortest_distances_of_other_pairs_Å": {"Tl–Tl": 3.79}, "lowest_mixture_of_other_formulas": [{"formula": "Tl2CeS3", "space_group": "C2/m", "share_of_atoms": 0.667, "formation_energy_eV_per_atom": -1.253, "structure_is_from": "Alexandria"}, {"formula": "Tl2S", "space_group": "P3", "share_of_atoms": 0.333, "formation_energy_eV_per_atom": -0.418, "structure_is_from": "the Materials Project"}], "energy_above_that_mixture_meV_per_atom": -33}, "notes_on_the_results": {"notes": ["Through its 5 S, Tl1 shares edges with 5 Tl and 3 Ce, and corners with 7 Tl (Tl–S–Tl 72 to 169°) and 2 Ce. Through its 4 S, Tl2 shares edges with 3 Tl and 2 Ce, and corners with 9 Tl (Tl–S–Tl 72 to 169°) and 1 Ce. Through its 6 S, Ce shares edges with 10 Tl and 2 Ce, and corners with 6 Tl.", "The strongest bonds, judged by their lengths, form layers, and the shortest contact between those is Tl–S at 3.35 Å.", "The relaxed crystal is itself among the listed phases, one from Alexandria.", "No moments survive from a start with parallel spins.", "The band gap is direct, at a point near k = (0.07, 0, 0.37). The conduction bands are as low at the zone-boundary point k = (1, 0, 0), to within 0.01 eV. Here k is in the reciprocal axes of the conventional cell.", "Its Ce comes out tetravalent, with no moment, which is doubtful in a compound without N, O, F or Cl: in our tests Ce was trivalent in all 30 such compounds that had a gap and a measured structure, though most of their formulas ask for that. So the real crystal, if it exists, may have moments on Ce, and then a narrower gap or none, whatever the method's usual error."]}, "run_times": {"relaxation_and_ground_state": ["The learned potential PET-MAD, first guess at the structure, which DFT may not use (9 atoms): 10 s on 4 vCPUs (AMD EPYC).", "Our DFT code, r²SCAN+rVV10 single point, 2 runs (9 atoms): 11 s (48 k-points) and 13 s (36 k-points, spin-polarised) on 4 vCPUs (Intel Xeon).", "Our DFT code, r²SCAN+rVV10 single point (9 atoms, 192 k-points): 7 s on 16 vCPUs (AMD EPYC).", "Our DFT code, r²SCAN+rVV10 relaxation, 2 runs (9 atoms): 7 s (144 k-points, 2 steps) and 9 s (81 k-points, 7 steps) on 16 vCPUs (AMD EPYC).", "Our DFT code, r²SCAN+rVV10 single point with band energies, 2 runs (9 atoms, 108 k-points): 5 s (bands at 33 k-points) and 16 s (bands at 159 k-points) on 16 vCPUs (AMD EPYC).", "Our DFT code, r²SCAN+rVV10 single point with band energies (9 atoms, 108 k-points, bands at 20 k-points): 16 s on 4 vCPUs (Intel Xeon).", "Our DFT code, r²SCAN+rVV10+SOC single point with band energies, 2 runs (9 atoms, 48 k-points): 9 s (bands at 13 k-points) and 11 s (with a search for the band edges over many further k-points) on 16 vCPUs (AMD EPYC).", "Together these used 20 vCPU-minutes."]}}